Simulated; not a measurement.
{"formula": "Cs2ThBr2Cl4", "space_group": "C2/m", "property": "Bader charges", "method": {"name": "r²SCAN+rVV10, with Bader's analysis of the density", "program": "our DFT code", "known_error": "In our tests on over 100 crystals, our DFT code's and VASP's mean charges of an element differed by 0.01 e in the median, and by about 0.3 e at most, in perchlorates, where our DFT code's match a calculation with all the electrons."}, "notes": ["A Bader charge is not an oxidation state: in a salt it's usually smaller, and in an alloy it also counts how the atoms share the space.", "Our own script averages the atoms' charges, and gives any maximum of the density on a bond between two like atoms of a non-metal or metalloid to those atoms.", "The values leave out spin–orbit coupling.", "The remaining notes are on the crystal's structure and ground state.", "The gap of a halide in r²SCAN+rVV10 is typically 25 to 35% too narrow, by our tests."], "structure": {"cell": {"a": 13.421, "b": 7.588, "c": 6.084, "beta": 91.28}, "sites": [["Cs", "4i", 0.3398, 0, 0.2623], ["Th", "2a", 0, 0, 0], ["Br", "4i", 0.1775, 0, 0.7525], ["Cl", "8j", 0.0816, 0.2567, 0.2462]], "relaxed_in": "r²SCAN+rVV10", "starting_structure": "a calculated one from the Alexandria database"}, "values": {"mean_charges_e": {"Cs": 0.88, "Th": 2.55, "Br": -0.69, "Cl": -0.73}, "mean_basin_volumes_Å3": {"Cs": 38.2, "Th": 20.2, "Br": 39.3, "Cl": 33.6}}, "ground_state": {"method": "r²SCAN+rVV10", "program": "our DFT code", "energy_above_hull_meV_per_atom": 11, "magnetic_order": "none"}, "run_times": {"this_property": ["Our DFT code, r²SCAN+rVV10 single point with Bader charges (9 atoms, 120 k-points): 32 s on 4 vCPUs (Intel Xeon)."]}}